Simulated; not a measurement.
{"formula": "ZrCuSi", "space_group": "Pnma", "property": "vacancy", "of": {"defect": "Zr vacancy", "charge": 0}, "method": {"name": "r²SCAN supercell, relaxed in a fixed cell", "program": "dft", "known_error": "In 25 pure metals the vacancy's energy was 0.3 eV from the measured one on average and up to 1.1 eV off; no alloy or metallic compound was checked, and of magnetic compounds only two oxides, whose O vacancies were 0.3 and 0.9 eV too high."}, "notes": ["It is in a supercell of 48 atoms that repeats every 9.7 Å.", "In the compound the chemical potential of Zr is at most its element's, and wherever it is lower, the vacancy costs less by as much."], "structure": {"cell": {"a": 6.508, "b": 3.928, "c": 7.242}, "sites": [["Zr", "4c", 0.0079, 0.25, 0.196], ["Cu", "4c", 0.1728, 0.25, 0.5775], ["Si", "4c", 0.2807, 0.25, 0.9014]], "relaxed_in": "r²SCAN", "starting_structure": "a calculated one from the Materials Project"}, "values": {"formation_energy_with_its_atom_put_in_its_element_eV": 3.72, "the_same_with_no_atom_moved_eV": 3.83, "element_as": "ω-Zr (space group P6/mmm, lower in r²SCAN than its usual form)", "change_of_net_moment_muB": 0.0}, "ground_state": {"method": "r²SCAN", "program": "dft", "energy_above_hull_meV_per_atom": 0, "magnetic_order": "none"}, "notes_on_the_results": {"notes": ["Relaxing moves the nearest atoms: 6 Si by 0.01 Å inwards on average; 6 Cu by between 0.12 Å inwards and 0.02 Å outwards.", "A learned potential (PET-OMat) gave DFT its first guess, and found no other low minimum by pushing the atoms around this vacancy."]}, "run_times": {"this_property": ["The learned potential PET-OMat, relaxations of a supercell with a vacancy (47 atoms, 1 defect position): 31 s on 16 vCPUs (AMD EPYC).", "r²SCAN relaxation in a fixed cell, 2 runs (3×3×3 k-mesh, 4 steps): 43 s (47 atoms) and 47 s (48 atoms) on 16 vCPUs (AMD EPYC).", "r²SCAN single point, 5 runs: from 12 s (12 atoms, 864 k-points) to 2.2 min (47 atoms, 6×6×6 k-mesh) on 16 vCPUs (AMD EPYC), summing to 4.6 min.", "r²SCAN single point (12 atoms, 108 k-points): 13 s on 4 vCPUs (AMD EPYC).", "Together these used 1.8 vCPU-hours.", "Its runs, timed or not, include those on the perfect crystal, but not any shared ones behind its element's energy."]}}